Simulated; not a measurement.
{"formula": "Hg2V2O7", "space_group": "Pnma", "property": "band gap under pressure", "method": {"name": "r²SCAN, from cells of slightly less and more volume with the shape and atoms relaxed, at 0 K", "program": "dft", "known_error": "In our tests of r²SCAN on nine mostly stiff crystals without moments, the gap's dE/d ln V was on average 1.0 eV from the measured one and its dE/dP 7 meV per GPa, though a soft crystal's error per GPa can be many times that."}, "notes": ["The slopes leave out spin–orbit coupling, which can change them.", "The remaining notes are on the crystal's structure and ground state.", "The gap in r²SCAN is typically 20 to 30% too narrow, by our tests."], "caution": "Some of these results are doubtful; see the notes after them.", "values": {"gap_slope_with_pressure_meV_per_GPa": 6.9, "gap_slope_with_log_volume_eV": -0.71, "least_direct_gap_slope_with_log_volume_eV": -1.47, "hydrostatic_bulk_modulus_GPa": 103}, "structure": {"cell": {"a": 7.138, "b": 3.605, "c": 21.87}, "sites": [["Hg", "4c", 0.0339, 0.25, 0.1276], ["Hg", "4c", 0.227, 0.25, 0.7524], ["V", "4c", 0.0244, 0.25, 0.3819], ["V", "4c", 0.2954, 0.25, 0.9802], ["O", "4c", 0.0934, 0.25, 0.9456], ["O", "4c", 0.1262, 0.25, 0.4713], ["O", "4c", 0.2248, 0.25, 0.3416], ["O", "4c", 0.2564, 0.25, 0.0565], ["O", "4c", 0.3594, 0.25, 0.1719], ["O", "4c", 0.4714, 0.25, 0.9059], ["O", "4c", 0.4722, 0.25, 0.7014]], "relaxed_in": "r²SCAN", "starting_structure": "a measured one from the Crystallography Open Database"}, "ground_state": {"method": "r²SCAN", "program": "dft", "energy_above_hull_meV_per_atom": 0, "band_gap_eV": 1.88, "band_gap_with_spin_orbit_eV": 1.83, "magnetic_order": "none"}, "notes_on_the_results": {"notes": ["With 2% less and more volume (steps of 0.02 in ln V), and the shape and atoms relaxed, the pressure changes by +2.21 and −1.91 GPa, which is a bulk modulus of 103 GPa. Each 1% of volume changes a by 0.21%, b by 0.23% and c by 0.56%.", "The r²SCAN gap changes by +14 meV when squeezed and by −14 meV when stretched, so dE/d ln V is −0.71 eV and dE/dP is 6.9 meV per GPa.", "The least direct gap changes by +29 meV when squeezed and by −29 meV when stretched, so its dE/d ln V is −1.47 eV and its dE/dP is 14.2 meV per GPa.", "A slope of under 1 eV in the volume is within the method's error, so even its sign is unsure."]}, "run_times": {"this_property": ["r²SCAN relaxation in a fixed cell, 6 runs (44 atoms, 80 k-points): from 32 s (1 step) to 2.6 min (5 steps) on 16 vCPUs, summing to 10 min.", "r²SCAN single point with band energies, 3 runs (44 atoms, 20 k-points): from 21 s to 26 s (both of those: bands at 39 k-points) on 16 vCPUs (Intel Xeon), summing to 71 s.", "Together these used 3.0 vCPU-hours."]}}